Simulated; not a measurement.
{"formula": "MgB2", "space_group": "P6/mmm", "property": "the optical frequencies, with the atoms that move in each", "method": {"name": "lattice dynamics at Γ, starting from the crystal as relaxed in MS2", "program": "VASP 6.6.1", "run_in": "MS2", "as_run": ["VASP calculated the vibrations at Γ from displacements in MS2, for the relaxed crystal."], "in_general": "The harmonic frequencies at the zone centre of the primitive cell are calculated in the ground state's own method and magnetic order, for a metal or an insulator. They leave out the longitudinal shift, anharmonicity and the rest of the zone, so they can't show that a crystal is stable. Against 15 or more crystals' measurements, r²SCAN's and HSE06's highest frequency was typically 2 or 3% off, more if soft. Our DFT code gives the force constants, or VASP the forces on displaced atoms, from which our own scripts take them. The scripts impose the crystal's symmetry and the acoustic sum rule, and find the modes."}, "notes": ["VASP calculated the vibrations at Γ from displacements in MS2, for the relaxed crystal."], "values": {"lowest_optical_vibration_at_Γ_in_cm⁻¹": 342, "highest_vibration_at_Γ_without_the_longitudinal_shift_in_cm⁻¹": 733}, "structure": {"cell": {"a": 3.066, "c": 3.486}, "sites": [["Mg", "1a", 0, 0, 0], ["B", "2d", "1/3", "2/3", 0.5]], "relaxed_in": "MS2", "starting_structure": "a measured one from the Crystallography Open Database"}, "notes_on_the_results": {"notes": ["Optical vibrations at Γ in cm⁻¹, each with the element that has the largest share of its kinetic energy: 342 (×2, 53% B), 396 (53% B), 516 (×2, 100% B), 733 (100% B).", "Each element's frequency in cm⁻¹, if one of its atoms moved in every primitive cell, all in step, with the other atoms held, as a root mean square over sites and directions: Mg 248 and B 461. That leaves out the forces between an atom and its own copies, the nearest 3.1 Å away, so an atom that moved alone could be far faster. The root mean square of all the frequencies at Γ, with the three acoustic ones as zero, is 403 cm⁻¹."]}, "run_times": {"this_calculation": ["VASP, MS2 forces in one displaced cell for Γ phonons, 4 runs (3 atoms, 8,379 k-points): 17 to 74 s each on 16 vCPUs, summing to 2.8 min."]}}